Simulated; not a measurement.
{"formula": "CePd2As2", "space_group": "I4/mmm", "property": "a calculation that gave no result", "of": {"calculation": "magnetocrystalline anisotropy", "settings": {"functional": "r2SCAN", "self-consistent": false}}, "method": {"name": "magnetocrystalline anisotropy, for the crystal as relaxed in r²SCAN", "program": "dft"}, "notes": ["The remaining notes are on the crystal's structure and ground state.", "A real form can lie above another if it is made at high pressure or temperature. DFT can also misrank two forms, as r²SCAN puts rutile above anatase, and hcp Co above bcc.", "r²SCAN leaves the 4f electron of trivalent Ce at the Fermi level, which can make an insulator a metal. A partly filled 4f shell has several states in r²SCAN, and a calculation can end in one that is up to 0.1 eV per atom above the lowest.", "r²SCAN can give a metal moments that are too large, or that the real one lacks, and can choose the wrong order."], "caution": "The crystal's structure or ground state is in some doubt; see the notes after the results.", "structure": {"cell": {"a": 4.273, "c": 10.521}, "sites": [["Ce", "2a", 0, 0, 0], ["Pd", "4d", 0, 0.5, 0.25], ["As", "4e", 0, 0, 0.3812]], "relaxed_in": "r²SCAN", "starting_structure": "a calculated one from the Materials Project"}, "ground_state": {"method": "r²SCAN", "program": "dft", "energy_above_hull_meV_per_atom": 28, "magnetic_order": "ferromagnetic", "kind_of_order_is_decided_in_this_method": false}, "notes_on_the_results": {"notes": ["The anisotropy is not settled, since the spins' response to spin–orbit coupling could not be solved.", "The remaining notes are on the crystal's structure and ground state.", "Another structure of this formula, one built by analogy with a form of CeNi₂As₂, in space group P4/nmm, lies 24 meV per atom below the crystal.", "The magnetic order is undecided, since the lowest states are too close to rank with confidence.", "The magnetic order is in doubt, since the runs that ranked the orders may have filled the orbitals differently."]}, "run_times": {"this_calculation": ["r²SCAN single point with force-theorem magnetic anisotropy, stopped by an error (5 atoms, 432 k-points, spin-polarised): 19 s on 16 vCPUs (AMD EPYC)."]}}